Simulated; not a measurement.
{"material": "amorphous In₇₁Ga₂₃Sn₆ oxide", "nominal_atomic_percent": {"Ga": 9.09, "In": 28.06, "O": 60.47, "Sn": 2.37}, "how_its_cells_were_made": "The learned potential PET-MAD-S 1.6 cooled 6 melts of about 100 atoms (starting temperature 3200 to 3600 K) at 70 to 240 K/ps, with its pressure corrected to DFT's, to 45% of their starting temperature, and then to 300 K in a few ps. VASP, in r²SCAN+rVV10 without spin, then relaxed each glass's atoms and volume at 0 K. Springs kept the hot anions from pairing. So fast a quench leaves more disorder than a real glass has, and the composition may really crystallise or unmix.", "cell": "Number 6 of 6. One cell's values scatter about the glass's.", "atoms_in_the_cell": {"Ga": 10, "In": 28, "O": 61, "Sn": 2}, "structure": {"method": "A learned potential's quench, last relaxed in r²SCAN+rVV10 by our DFT code.", "cubic_cell_side_angstrom": 10.81, "positions_angstrom": {"Ga": [[6.93, 2.07, 0.95], [9.81, 4.2, 2.57], [4.08, 5.9, 4.99], [3.08, 4.23, 8.07], [0.54, 2.32, 8.56], [9.88, 4.59, 7.24], [3.45, 4.29, 2.09], [3.75, 9.35, 1.73], [5.2, 4.83, 10.14], [10.52, 7.54, 9.63]], "In": [[10.17, 10.24, 6.77], [6.84, 4.27, 6.01], [9.87, 2.16, 4.99], [6.35, 7.7, 10.61], [7.98, 7.54, 7.78], [1.45, 7.18, 7.03], [3.17, 1.92, 10.56], [2.52, 1.46, 2.81], [10.41, 1.69, 1.01], [8.69, 10.1, 10.47], [1.03, 4.8, 10.79], [8.3, 1.83, 8.6], [5.23, 2.17, 7.87], [2.3, 1.15, 5.99], [3.34, 9.21, 4.69], [5.24, 10.51, 10.01], [9.06, 7.5, 1.83], [0.37, 9.74, 3.37], [5.53, 1.76, 3.99], [7.11, 0.02, 6.43], [1.65, 6.72, 3.06], [1.4, 4.31, 5.21], [8.1, 10.42, 3.16], [9.27, 6.51, 4.76], [8.6, 4.86, 10.22], [4.67, 7.21, 7.63], [1.55, 10.18, 9.11], [2.67, 7.36, 10.2]], "O": [[6.11, 1.93, 5.94], [0.39, 4.99, 3.48], [2.9, 8.28, 8.15], [1.01, 8.72, 10.5], [10.6, 7.67, 3.41], [1.05, 6.28, 9.2], [3.4, 2.67, 6.95], [0.14, 8.59, 7.9], [4.28, 8.52, 0.14], [4.95, 8.41, 5.9], [0.8, 0.57, 2.2], [2.23, 8.79, 2.69], [7.47, 6.64, 5.85], [9.15, 5.88, 8.36], [0.34, 3.25, 6.78], [3.01, 4.97, 3.78], [2.31, 6.03, 1.16], [6.46, 0.5, 8.37], [6.54, 10.25, 4.57], [8.37, 9.17, 6.6], [2.5, 5.31, 6.71], [5.05, 5.38, 6.49], [6.75, 9.7, 0.32], [8.87, 1.26, 6.58], [8.73, 8.13, 9.76], [3.49, 0.38, 9.09], [6.97, 3.42, 8.06], [7.4, 3.89, 1.0], [1.3, 2.29, 4.52], [0.96, 1.28, 10.17], [8.09, 8.25, 3.64], [6.89, 1.16, 2.53], [2.63, 7.21, 5.01], [5.49, 1.7, 10.71], [9.73, 3.36, 8.91], [10.2, 3.8, 0.77], [3.68, 0.55, 4.49], [2.22, 3.23, 1.14], [10.78, 5.98, 6.11], [8.48, 1.44, 0.08], [3.49, 0.28, 1.23], [6.71, 5.74, 9.75], [4.83, 8.93, 3.14], [9.5, 2.46, 2.97], [1.42, 9.96, 5.34], [9.72, 10.78, 4.49], [4.92, 4.96, 1.19], [10.02, 6.33, 0.35], [5.48, 6.37, 3.79], [8.9, 4.12, 5.68], [8.6, 5.52, 3.0], [7.07, 6.87, 1.49], [4.33, 3.43, 9.32], [6.14, 8.26, 8.59], [1.77, 3.58, 9.21], [1.0, 0.73, 7.55], [6.4, 3.82, 3.96], [9.38, 9.65, 1.63], [4.16, 2.69, 2.76], [9.56, 0.12, 8.83], [3.93, 5.91, 9.22]], "Sn": [[6.58, 5.15, 2.47], [6.28, 8.14, 4.42]]}}, "density": {"method": "The volume that VASP's r²SCAN+rVV10 gave after the learned potential's quench.", "known_error": "It was 4% from the measured density (root mean square) in 45 oxide glasses and dense films.", "g_per_cm3": 6.74}, "thermal_conductivity": {"method": "Calculated by the harmonic theory of Allen and Feldman, in r²SCAN+rVV10 without spin, by our plane-wave PAW DFT code. That relaxed the cell's atoms again at its volume, to 0.003 eV/Å, and found its force constants by perturbation theory, at 500 eV and Γ. They were interpolated to 4×4×4 wavevectors, with the long-ranged forces of the Born charges. A mode's diffusivity sums its couplings to the others by the heat flux, and we gave that sum's delta function a Gaussian's standard deviation of 1 meV, which is four spacings of the lower half of the modes. The modes have Bose–Einstein statistics, and the structure is frozen at every temperature. Anharmonicity, the long free paths of sound waves, any electrons' heat and a film's interfaces are left out.", "known_error": "It usually reads low, and it failed its check on films. For about 55 bulk oxide glasses at room temperature, it gave a median 0.8 of the measured value, and 0.65 to 1.1 for eight in ten. About a quarter of those were measured as diffusivities, which we multiplied by our own heat capacities. For 19 oxide and nitride films the median was 0.8 too, but that range was 0.5 to 1.6, and it predicted the changes between one laboratory's films no better than assuming none. In–Zn and In–Ga–Zn oxides read 0.45 to 0.75, and no oxide of Hf or Zr could be checked. Other temperatures are nearly unchecked, and the cold values can be much lower still, as Si₃N₄'s was at 100 K.", "cautions": ["Some of these results are doubtful; see the notes after them."], "at_300_k_w_per_m_k": 0.838, "along_x_y_and_z_at_300_k_w_per_m_k": [0.87, 0.858, 0.787], "by_temperature_w_per_m_k": {"100 K": 0.47, "150 K": 0.619, "200 K": 0.721, "250 K": 0.791, "300 K": 0.838, "400 K": 0.896, "500 K": 0.927, "600 K": 0.945}, "notes_on_the_results": {"cautions": ["In this cell, some interpolated modes away from Γ are imaginary, and are left out."]}}, "dielectric_response": {"method": "Perturbation theory in r²SCAN+rVV10 by our DFT code, on a shifted 2×2×2 mesh, with the ions' part from the harmonic modes at Γ. One soft mode can dominate that part in a cell.", "known_error": "These weren't themselves checked against measurements. In 356 oxide cells both constants were a median 2% above those of a method in VASP, whose static constant erred by about 25% against measured oxides. That one was 1.6 to 1.8 times too high for five of nine films with much La or Zr, and only 0.4 to 0.6 of the four highest measured constants, those of Nb₂O₅, SrTa₂O₆, LaLuO₃ and a bismuth borate.", "electronic_dielectric_constant": 4.45, "static_dielectric_constant": 23.2, "mean_born_charges_e": {"Ga": 3.02, "In": 3.3, "O": -2.15, "Sn": 4.19}}, "notes_on_the_results": {"remarks": ["1 of the 6 melts showed Bragg peaks at first, and ended amorphous only when cooled again, faster."]}, "run_times": ["r²SCAN+rVV10 relaxation, perturbation theory with a field and Allen–Feldman sums in our DFT code (101 atoms): 705 s on 16 vCPUs (AMD EPYC)."]}